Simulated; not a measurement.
{"formula": "Mn2V3Te8", "space_group": "C2/m", "property": "plasma frequency and Fermi velocity", "method": {"name": "r²SCAN+rVV10", "program": "The DFT code and BoltzTraP2 26.3.1", "known_error": "In our tests on 28 metals, its plasma frequencies missed the measured ones by 13% in the median and were mostly too high, most of all in the magnets Fe and FeSn, at 1.7 and 2.6 times the measured."}, "notes": ["BoltzTraP2 interpolated the bands from 1539 irreducible k-points. The sums over the Fermi surface are at 300 K, without spin–orbit coupling. The plasma frequency is Drude's, unscreened. All electrons are taken to have one mean free path λ, which isn't calculated. Correlations that make electrons heavier are left out.", "These are the figures of the magnetic order that is given, and can change much with that order.", "The remaining notes are on the crystal's structure and ground state.", "r²SCAN+rVV10 can give a metal moments that are too large, or that the real one lacks, and can choose the wrong order."], "values": {"plasma_frequency_eV": 1.71, "rms_fermi_velocity_1e5_m_per_s": 2.58, "resistivity_times_mean_free_path_1e-16_ohm_m2": 51.1, "lowest_plasma_frequency_eV": 1.56, "highest_plasma_frequency_eV": 1.85, "resistivity_times_mean_free_path_along_best_axis_1e-16_ohm_m2": 43.0, "resistivity_times_mean_free_path_along_worst_axis_1e-16_ohm_m2": 66.4, "spin_polarisation_of_current_percent": 5}, "structure": {"cell": {"a": 13.767, "b": 7.684, "c": 6.716, "beta": 108.46}, "sites": [["Mn", "4i", 0.2541, 0, 0.4872], ["V", "2a", 0, 0, 0], ["V", "4h", 0, 0.2291, 0.5], ["Te", "4i", 0.131, 0, 0.7593], ["Te", "4i", 0.3874, 0, 0.2624], ["Te", "8j", 0.1241, 0.2475, 0.2505]], "relaxed_in": "r²SCAN+rVV10", "starting_structure": "a calculated one from the Alexandria database"}, "ground_state": {"method": "r²SCAN+rVV10", "program": "dft", "energy_above_hull_meV_per_atom": 102, "magnetic_order": "ferromagnetic"}, "notes_on_the_results": {"notes": ["The plasma frequency is 1.85 eV along b, 1.70 at 11° from [101] and 1.56 at 21° from c, with a root mean square of 1.71.", "The resistivity times λ is 43.0 × 10⁻¹⁶ Ω m² along b, 49.0 at 12° from [101] and 66.4 at 22° from c, with a harmonic mean of 51.1.", "The mean plasma frequency is 1.24 eV for the majority spin and 1.18 eV for the minority spin, which add in squares. In these sums the two spins have 0.38 and 0.06 states per eV and atom, with root-mean-square velocities of 2.01 and 4.76 × 10⁵ m/s. With one relaxation time, the current's spin polarisation is 5%, in favour of the majority spin.", "The remaining notes are on the crystal's structure and ground state.", "The search of magnetic orders also led to another form, with space group Cm and 25.95 Å³ per atom, which is 8 meV per atom lower, and which the energy above the hull doesn't count."]}, "run_times": {"this_property": ["r²SCAN+rVV10 single point with band energies, 10 runs (13 atoms, 320 k-points, spin-polarised): from 54 s (bands at 320 k-points) to 1.8 min (bands at 184 k-points) on 16 vCPUs, summing to 13 min.", "BoltzTraP2, band interpolation and Boltzmann transport, 4 runs (13 atoms, 12 bands): from 4 s (476 irreducible k-points) to 12 s (1,539 irreducible k-points) on 4 vCPUs (AMD EPYC), summing to 27 s.", "Together these used 3.4 vCPU-hours."]}}